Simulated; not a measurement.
{"formula": "Ba3Se2S", "space_group": "Immm", "property": "Seebeck coefficient against doping and temperature", "of": {"carriers": "holes"}, "method": {"name": "Boltzmann equation at a constant relaxation time, on r²SCAN's bands with spin–orbit coupling and without rVV10", "program": "The DFT code and BoltzTraP2 26.3.1", "known_error": "In our only tests with gaps over 1 eV in r²SCAN, on three oxides and TiCoSb, whose gaps reach 2.2 eV, it fell short of all 14 measured coefficients, typically by a third."}, "notes": ["BoltzTraP2 interpolated the bands from 319 k-points that symmetry leaves distinct, and misses further points near the edges by about 1 meV.", "Each mass is that of one parabolic band with as many holes and the same conductivity or Seebeck coefficient.", "The values without an axis are for grains of all orientations side by side.", "While one sign of carrier conducts, the coefficient depends on how the relaxation time changes with energy, and not on its length. The second set of values has scattering in proportion to the density of states, which in doped crystals missed measurements by more, nearly always falling short, and sometimes had the wrong sign.", "Doping only moves the Fermi level in the static crystal's bands, which is crude at 10²¹ per cm³. Phonon drag and polarons are left out, and whether the crystal can be so doped or so heated isn't calculated.", "The remaining notes are on the crystal's structure and ground state.", "The gap in r²SCAN+rVV10 is typically 20 to 30% too narrow, by our tests."], "caution": "Some of these results are doubtful; see the notes after them.", "structure": {"cell": {"a": 4.618, "b": 6.543, "c": 13.868}, "sites": [["Ba", "2a", 0, 0, 0], ["Ba", "4i", 0, 0, 0.3387], ["Se", "4j", 0.5, 0, 0.1677], ["S", "2d", 0.5, 0, 0.5]], "relaxed_in": "r²SCAN+rVV10", "starting_structure": "a calculated one from the Alexandria database"}, "values": {"net_doping_per_cm3": [1e+18, 1e+19, 1e+20, 1e+21], "seebeck_coefficient_microvolt_per_K": {"300 K": [560, 364, 189, 87], "600 K": [692, 495, 304, 140], "900 K": [757, 559, 363, 180]}, "seebeck_coefficient_with_scattering_by_density_of_states_microvolt_per_K": {"300 K": [459, 268, 105, 26], "600 K": [582, 385, 197, 61], "900 K": [657, 459, 265, 100]}, "seebeck_coefficient_by_axis_microvolt_per_K": {"a": {"300 K": [555, 360, 185, 86], "600 K": [689, 492, 301, 143], "900 K": [757, 559, 363, 182]}, "b": {"300 K": [563, 368, 197, 92], "600 K": [703, 506, 314, 147], "900 K": [767, 569, 373, 188]}, "c": {"300 K": [559, 363, 184, 82], "600 K": [681, 483, 291, 126], "900 K": [741, 543, 346, 162]}}, "conductivity_over_relaxation_time_1e18_per_ohm_m_s": {"300 K": [0.031, 0.31, 3.1, 26], "600 K": [0.027, 0.27, 2.6, 22], "900 K": [0.022, 0.22, 2.2, 19]}, "conductivity_over_relaxation_time_by_axis_1e18_per_ohm_m_s": {"a": {"300 K": [0.03, 0.3, 2.9, 22], "600 K": [0.025, 0.25, 2.4, 20], "900 K": [0.02, 0.2, 2.0, 18]}, "b": {"300 K": [0.036, 0.36, 3.5, 33], "600 K": [0.033, 0.33, 3.2, 29], "900 K": [0.028, 0.28, 2.8, 26]}, "c": {"300 K": [0.028, 0.28, 2.7, 21], "600 K": [0.022, 0.22, 2.2, 18], "900 K": [0.017, 0.17, 1.7, 14]}}, "fermi_level_below_the_valence_band_top_eV": {"300 K": [-0.09, -0.03, 0.04, 0.17], "600 K": [-0.26, -0.14, -0.02, 0.14], "900 K": [-0.47, -0.29, -0.11, 0.1]}, "conductivity_mass_in_electron_masses": {"300 K": [0.9, 0.9, 0.92, 1.1], "600 K": [1.1, 1.1, 1.1, 1.3], "900 K": [1.3, 1.3, 1.3, 1.5]}, "seebeck_mass_in_electron_masses": {"300 K": [1.7, 1.7, 1.9, 3.1], "600 K": [2.3, 2.3, 2.4, 2.8], "900 K": [2.6, 2.6, 2.6, 2.7]}, "highest_power_factor_over_relaxation_time_1e10_W_per_m_K2_s": {"300 K": 20, "600 K": 44, "900 K": 62}, "doping_at_that_power_factor_per_cm3": {"300 K": 9e+20, "600 K": 9e+20, "900 K": 1e+21}, "seebeck_coefficient_at_that_power_factor_microvolt_per_K": {"300 K": 92, "600 K": 148, "900 K": 180}, "with_a_coefficient_of_at_least_100_microvolt_per_K": {"highest_power_factor_over_relaxation_time_1e10_W_per_m_K2_s": {"300 K": 20}, "doping_at_that_power_factor_per_cm3": {"300 K": 7e+20}, "seebeck_coefficient_at_that_power_factor_microvolt_per_K": {"300 K": 100}}, "gap_of_these_bands_eV": 2.28}, "ground_state": {"method": "r²SCAN+rVV10", "program": "dft", "energy_above_hull_meV_per_atom": 6, "magnetic_order": "none"}, "notes_on_the_results": {"notes": ["The bands have a gap of 2.28 eV, against a gap of 2.39 eV without spin–orbit coupling.", "Within 0.3 eV of their top, the valence bands have maxima at Γ (one valley), at Γ (one valley, 0.02 eV lower), at a point near k = (0.33, 0, 1) (2 valleys, 0.12 eV lower), at the zone-boundary point k = (0, 0, 1) (one valley, 0.16 eV lower) and further off at other points. Here k is in the reciprocal axes of the conventional cell. Valleys with a barrier of under 15 meV between them count as one.", "The highest power factor is sought among the dopings of 10¹⁷ to 10²¹ per cm³ that give the coefficient the carriers' own sign, and leave the Fermi level within 0.5 eV of the gap. At 900 K it is still rising at one of those limits. At 300 K its coefficient is under 100 μV/K in size, so the carriers' own conduction of heat would leave a poor thermoelectric."]}, "run_times": {"this_property": ["r²SCAN single point, 2 runs (6 atoms): 7 s (48 k-points) and 9 s (200 k-points) on 4 vCPUs (AMD EPYC).", "r²SCAN single point with band energies, 3 runs (6 atoms, 48 k-points): from 8 s (bands at 21 k-points) to 12 s (bands at 78 k-points) on 4 vCPUs (AMD EPYC), summing to 29 s.", "r²SCAN+SOC single point with band energies, 3 runs (6 atoms, 48 k-points): from 13 s (bands at 40 k-points) to 41 s (bands at 161 k-points) on 16 vCPUs, summing to 67 s.", "BoltzTraP2, band interpolation and Boltzmann transport (6 atoms, 11 bands, 319 irreducible k-points): 5 s on 4 vCPUs (Intel Xeon).", "BoltzTraP2, band interpolation and search for valleys (6 atoms, 11 bands, 319 irreducible k-points): 3 s on 4 vCPUs (Intel Xeon).", "Together these used 21 vCPU-minutes."]}}